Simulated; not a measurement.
{"formula": "Cu3B6O12·H2O", "space_group": "Fdd2", "property": "effective masses", "method": {"name": "r²SCAN without spin–orbit coupling or phonons, as the bare bands' conductivity masses, averaged over each edge's carriers at 300 K", "program": "The DFT code and BoltzTraP2 26.3.1"}, "notes": ["A carrier's mass is the harmonic mean over directions.", "The distance to the next band is the least at one k-point, among the states within 0.1 eV of the edge.", "A density-of-states mass is that of one band with both spins which would hold as many carriers.", "The moments are held in their order, which a real crystal may have lost at 300 K. Another order, even of nearly the same energy, can halve or double a heavy mass.", "Values are capped at 50 mₑ. A heavier mass is only rough, and the interpolation's noise can make it far too light.", "Coordinates of k are in the reciprocal axes of the conventional cell.", "The remaining notes are on the crystal's structure and ground state.", "r²SCAN can choose the wrong magnetic order, or give one to a crystal that really has none."], "caution": "Some of these results are doubtful; see the notes after them.", "structure": {"cell": {"a": 16.148, "b": 16.555, "c": 5.647}, "sites": [["Cu", "8a", 0, 0, 0], ["Cu", "16b", 0.0899, 0.1713, 0.6114], ["H", "16b", 0.0239, 0.0418, 0.4756], ["B", "16b", 0.0174, 0.3322, 0.6808], ["B", "16b", 0.0834, 0.2706, 0.0403], ["B", "16b", 0.1221, 0.3776, 0.3603], ["O", "8a", 0, 0, 0.3798], ["O", "16b", 0.0027, 0.2487, 0.6069], ["O", "16b", 0.0416, 0.3856, 0.4806], ["O", "16b", 0.0605, 0.1376, 0.2841], ["O", "16b", 0.0825, 0.3333, 0.8592], ["O", "16b", 0.1156, 0.0486, 0.9905], ["O", "16b", 0.1213, 0.1961, 0.9414]], "relaxed_in": "r²SCAN", "starting_structure": "a calculated one from the Materials Project"}, "values": {"electron_mass_mₑ": "over 50", "electron_masses_by_direction_mₑ": {"along a": "over 50", "along b": "over 50", "along c": "over 50"}, "electron_density_of_states_mass_mₑ": 22, "effective_density_of_conduction_states_at_300_K_per_cm3": 2.6e+21, "conduction_bottom_at": "zone-boundary point k = (1, 0, 0)", "distance_to_the_next_conduction_band_of_its_spin_eV": 0.21, "distance_to_the_conduction_bottom_of_the_other_spin_eV": 0.01, "hole_mass_mₑ": 8.4, "hole_masses_by_direction_mₑ": {"along c": 4.7, "along a": 12, "along b": 16}, "hole_density_of_states_mass_mₑ": 6.1, "effective_density_of_valence_states_at_300_K_per_cm3": 3.8e+20, "valence_top_at": "near k = (1, 1, 0.18)", "distance_to_the_next_valence_band_of_its_spin_eV": 0.01, "distance_to_the_valence_top_of_the_other_spin_eV": 0.05}, "ground_state": {"method": "r²SCAN", "program": "dft", "energy_above_hull_meV_per_atom": 23, "magnetic_order": "ferrimagnetic", "kind_of_order_is_decided_in_this_method": false}, "notes_on_the_results": {"notes": ["Electrons, whose edge lies at the zone-boundary point k = (1, 0, 0): 98 mₑ along a, 110 along b and 290 along c, with a harmonic mean of 130. Their density-of-states mass, that of one band with both spins which would hold as many carriers as all their valleys do, is 22.2 mₑ. At the edge's own wavevector, the next band of its spin lies 4.19 eV higher. Among the states within 0.1 eV of the edge, that vertical distance falls to about 0.21 eV. The other spin's edge lies about 0.01 eV higher.", "The gap of these bands, 1.57 eV, is well under HSE06's, 3.93, but HSE06 can overstate the gaps of such compounds, so either may be the nearer.", "The remaining notes are on the crystal's structure and ground state.", "The magnetic order is undecided, since the lowest states are too close to rank with confidence.", "Without a U, the gap in r²SCAN of a compound with moments on an open d shell can be several times too narrow."], "on_the_method": {"known_error": "We have no test on magnets or on bands as narrow as its electrons' and holes', whose masses depend strongly on the functional, and whose real carriers often hop as small polarons."}}, "run_times": {"this_property": ["r²SCAN single point with band energies, 7 runs (48 atoms, 160 k-points, spin-polarised): from 96 s (bands at 50 k-points) to 3.3 min (bands at 160 k-points) on 16 vCPUs (AMD EPYC), summing to 19 min.", "BoltzTraP2, band interpolation and Boltzmann transport (48 atoms, 16 bands, 408 irreducible k-points): 8 s on 4 vCPUs (AMD EPYC).", "Together these used 5.2 vCPU-hours."]}}